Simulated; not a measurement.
{"formula": "C2H5N3S2", "space_group": "P2_1", "property": "refractive index and optical absorption", "method": {"name": "r²SCAN+rVV10 by independent particles, moved to HSE06's gap, without excitons, local fields, phonons or spin–orbit coupling", "program": "dft", "known_error": "In our tests on three crystals of molecules or rare-gas atoms the refractive index was 6 to 9% too high, partly because their relaxed cells are denser than the measured ones."}, "notes": ["Local fields, which are strong in a molecule or a molecular ion, would lower the index most along its bonds, and can halve the birefringence.", "The onsets rest on HSE06's gap, which is too narrow in such crystals, and leave out excitons, which lower a real edge and so take back much of that error, or reverse it. In our two tests, that gap lay 0.3 and 0.4 eV above the measured edge of absorption.", "Coordinates of k are in the reciprocal axes of the conventional cell.", "The remaining notes are on the crystal's structure and ground state.", "In a crystal of molecules, the gap in r²SCAN+rVV10 was typically 35 to 45% narrower than by G₀W₀ in our tests."], "caution": "The crystal's structure or ground state is in some doubt; see the notes after the results.", "structure": {"cell": {"a": 4.18, "b": 10.268, "c": 12.103, "beta": 90.96}, "sites": [["C", "2a", 0.0577, 0, 0.1609], ["C", "2a", 0.1072, 0.9869, 0.652], ["C", "2a", 0.3973, 0.0211, 0.3336], ["C", "2a", 0.4441, 0.9554, 0.8235], ["H", "2a", 0.0907, 0.1511, 0.7421], ["H", "2a", 0.0524, 0.8454, 0.0592], ["H", "2a", 0.0529, 0.8255, 0.5557], ["H", "2a", 0.1638, 0.6465, 0.377], ["H", "2a", 0.1528, 0.4622, 0.4908], ["H", "2a", 0.1393, 0.1586, 0.2533], ["H", "2a", 0.2448, 0.6538, 0.8711], ["H", "2a", 0.2528, 0.5318, 0.969], ["H", "2a", 0.3151, 0.8345, 0.1761], ["H", "2a", 0.4017, 0.8368, 0.6888], ["N", "2a", 0.0006, 0.4207, 0.4345], ["N", "2a", -0.0076, 0.606, 0.3281], ["N", "2a", 0.1516, 0.8839, 0.1287], ["N", "2a", 0.1609, 0.566, 0.8962], ["N", "2a", 0.1826, 0.061, 0.2522], ["N", "2a", 0.328, 0.9254, 0.7183], ["S", "2a", 0.3727, 0.0983, 0.886], ["S", "2a", 0.3377, 0.3329, 0.1172], ["S", "2a", 0.4699, 0.3672, 0.656], ["S", "2a", 0.5052, 0.1438, 0.4222]], "relaxed_in": "r²SCAN+rVV10", "starting_structure": "a measured one from the Crystallography Open Database"}, "values": {"refractive_index_at_long_wavelengths": 1.97, "electronic_permittivity": 3.89, "refractive_index_at_589_nm": 2.06, "refractive_index_at_589_nm_by_polarisation": {"at 34° from a": 1.74, "at 35° from c": 2.11, "along b": 2.29}, "birefringence_at_long_wavelengths": 0.448, "birefringence_at_589_nm": 0.549, "abbe_number": 13, "onset_of_direct_absorption_at_1_per_μm_eV": 3.36, "onset_above_band_gap_eV": 0.18, "onset_of_direct_absorption_at_10_per_μm_eV": 3.65, "direct_absorption_at_589_nm_per_μm": 0, "efficiency_of_an_ideal_solar_cell_0.5_μm_thick_by_direct_absorption_percent": 2.0}, "ground_state": {"method": "r²SCAN+rVV10", "program": "dft", "energy_above_hull_meV_per_atom": 71, "magnetic_order": "none"}, "notes_on_the_results": {"notes": ["Every transition is moved up by 0.80 eV, which makes the least direct gap 3.24 eV, as in HSE06. The band gap in HSE06 is 3.18 eV, and without phonons nothing is absorbed between the two.", "The transition across r²SCAN+rVV10's least direct gap, at a point near k = (0.25, 0, 0.37), is forbidden or nearly so: its Kane energy 2|p|²/m is under 0.01 eV. The first transition at that point whose mean Kane energy is 1 eV or more lies 1.01 eV higher.", "Some polarisation reaches 1 per μm at 3.33 eV, and at 3.54 eV all of them do, a spread of 0.21 eV. The first polarisation lies along b and the last at 27° from a, 90° apart.", "Up to 10 eV, the mean ε₂, smoothed by 0.1 eV, has peaks of 5.3 at 4.2 eV, 3.0 at 5.2 eV and 5.6 at 7.9 eV.", "Sunlight (AM1.5G) offers 1.1 mA/cm² above the band gap of 3.18 eV, of which a film 500 nm thick on a mirror, with no reflection at its front, absorbs 0.8 by direct transitions. With only the radiative loss of a perfect absorber with that gap, a film's efficiency would be 2.0%.", "The remaining notes are on the crystal's structure and ground state.", "Learned potentials relaxed some other structures of this formula and put them higher, and DFT didn't calculate them, so one may still be lower."]}, "run_times": {"this_property": ["HSE06 single point with band energies (48 atoms, 24 k-points, bands at 7 k-points): 50 s on 32 vCPUs (Intel Xeon).", "r²SCAN+rVV10 single point with independent-particle optics (48 atoms, 45 k-points, 202 bands, k·p interpolation between the k-points): 35 s on 16 vCPUs (AMD EPYC).", "r²SCAN+rVV10 single point with independent-particle optics (48 atoms, 45 k-points, 1 k-point for the optics, 64 empty bands): 42 s on 16 vCPUs (AMD EPYC).", "Together these used 47 vCPU-minutes."]}}